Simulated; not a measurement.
{"series": "Core levels after adsorption of O on α-Al₂O₃(0001)", "what_changes": "how the surface is ended", "about": "These values are gathered from the members' own records, and the series may have further members that aren't given here. A pair of members is compared in the methods that have both. The methods disagree on it if two put it in opposite orders, each by more than any stated margin, and it's otherwise too close to tell if one is within that margin. Signs are counted likewise. A percentage is null where the mean size is within the margin. Agreement between methods doesn't show that they're right.", "quantities": [{"quantity": "O 1s binding energy from the clean face's vacuum level, in eV", "methods_and_checks": ["Plane-wave PAW DFT in VASP 6.6.1, as the difference of total energies with and without a core hole, corrected on a surface for the hole's periodic images. Each functional takes the same structure, which r²SCAN+rVV10 in our DFT code relaxed, mostly from a learned potential's proposal. Each element's binding energies are tied to one measured line, so the functionals' agreement on their size shows little, and it's their changes between members that test them. The runs have a frozen core, and on our test molecules r²SCAN's 2p shifts of Al, Si, P and S were on average 6 to 7% larger than all-electron PySCF's, by up to 0.6 eV, and some metals' were off by as large a share or more. A small shift whose initial- and final-state parts nearly cancel can be off by a larger one. A member with unlike atoms of an element gives the sort that its note names. Unless the quantity names an element, that atom can be of another element from one member to the next, as the one that binds comes first. Outside metals each face has its own zero, its vacuum level, so a change of binding energy between faces includes that of their potentials, and spectra wouldn't show it as it stands. Members can differ in their site and coverage, and their own records have the known errors."], "members": [{"member": "bare α-Al₂O₃(0001)", "note": "1s of O, bonded to O and Al of the surface; its own record has a doubt. Its energy was slow to settle, probably as electrons drifted into a level that the hole pulls down, so every functional's value may include some or all of that transfer.", "HSE06": 536.92, "PBEsol": 536.45}, {"member": "hydroxylated α-Al₂O₃(0001), with 15.3 bridging OH per nm²", "note": "1s of O, bonded to O of the surface; its own record has a doubt. Its energy was slow to settle, probably as electrons drifted into a level that the hole pulls down, so every functional's value may include some or all of that transfer.", "HSE06": 535.29, "PBEsol": 535.08}]}, {"quantity": "shift from the substrate's own line, of a surface atom that the species has changed, in eV", "methods_and_checks": ["Plane-wave PAW DFT in VASP 6.6.1, as the difference of total energies with and without a core hole, corrected on a surface for the hole's periodic images. Each functional takes the same structure, which r²SCAN+rVV10 in our DFT code relaxed, mostly from a learned potential's proposal. Each element's binding energies are tied to one measured line, so the functionals' agreement on their size shows little, and it's their changes between members that test them. The runs have a frozen core, and on our test molecules r²SCAN's 2p shifts of Al, Si, P and S were on average 6 to 7% larger than all-electron PySCF's, by up to 0.6 eV, and some metals' were off by as large a share or more. A small shift whose initial- and final-state parts nearly cancel can be off by a larger one. A member with unlike atoms of an element gives the sort that its note names. Unless the quantity names an element, that atom can be of another element from one member to the next, as the one that binds comes first. Outside metals each face has its own zero, its vacuum level, so a change of binding energy between faces includes that of their potentials, and spectra wouldn't show it as it stands. Members can differ in their site and coverage, and their own records have the known errors."], "members": [{"member": "bare α-Al₂O₃(0001)", "note": "1s of surface O bonded to 3 Al, and to O of the species; its own record has a doubt. Its energy was slow to settle, probably as electrons drifted into a level that the hole pulls down, so every functional's value may include some or all of that transfer.", "r²SCAN": 2.42, "HSE06": 2.56, "PBEsol": 2.45}, {"member": "hydroxylated α-Al₂O₃(0001), with 15.3 bridging OH per nm²", "note": "1s of surface O bonded to H and 2 Al, and to O of the species", "r²SCAN": 3.79, "HSE06": 3.77, "PBEsol": 3.77}], "agreement": {"margin": 0.1, "all methods": {"on_each_member's_sign": {"agree": 2, "disagree": 0}, "on_each_pair's_order": {"agree": 1, "disagree": 0}}, "HSE06 against r²SCAN": {"on_each_member's_sign": {"agree": 2, "disagree": 0}, "on_each_pair's_order": {"agree": 1, "disagree": 0}, "mean_difference": 0.06, "mean_absolute_difference_as_percent_of_the_mean_size": 2.6, "mean_absolute_difference_in_changes_between_members_as_percent_of_their_mean_size": 11.7}, "PBEsol against r²SCAN": {"on_each_member's_sign": {"agree": 2, "disagree": 0}, "on_each_pair's_order": {"agree": 1, "disagree": 0}, "mean_difference": 0.005, "mean_absolute_difference_as_percent_of_the_mean_size": 0.8, "mean_absolute_difference_in_changes_between_members_as_percent_of_their_mean_size": 3.6}}}]}